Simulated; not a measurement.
{"formula": "KNH2SO3", "space_group": "Pbcm", "property": "phonon spectrum", "method": {"name": "harmonic phonons by finite displacements in r²SCAN", "program": "The DFT code for the forces and phonopy 4.13 for the interpolation, with our own scripts for the force constants and sums", "known_error": "In our tests of r²SCAN on insulators without moments, the highest optical frequency at Γ, without any longitudinal shift, was typically 1.3% from the measured one (91 crystals) and the entropy at 298 K 1.2% (62), with nine in ten within about 6 and 4%, but one soft polar mode was 30% too low."}, "notes": ["The force constants are from frozen waves at 8 distinct wavevectors, on a superlattice that is at least 11 Å across.", "The LO–TO splitting is from Born charges and ε∞ found by perturbation theory with r²SCAN.", "The optical frequencies at Γ are without the shift of the longitudinal modes.", "The sums over the modes are given whether or not the crystal survives to each temperature, and leave out anharmonicity and thermal expansion.", "An instability between the calculated wavevectors could be missed, as could a weak one to a uniform strain.", "The Debye temperature is that of a Debye spectrum with the same mean frequency, and can lie far from the usual one, which rests on the sound waves.", "The dispersion's lines are in the reciprocal axes of the conventional cell, and run from Γ up to the wave that doubles the primitive cell. A point with * is interpolated, which is least sure for the lowest branches, and can make a real mode imaginary. At ζ = 0 the longitudinal modes have their shift for that direction. Only the lowest and the highest modes are listed, and … stands for the rest.", "Wavevectors q are in the reciprocal axes of the conventional cell.", "The remaining notes are on the crystal's structure and ground state.", "The gap in r²SCAN is typically 20 to 30% too narrow, by our tests."], "structure": {"cell": {"a": 5.915, "b": 8.299, "c": 8.194}, "sites": [["K", "4c", 0.1528, 0.25, 0], ["N", "4d", 0.2122, 0.6801, 0.25], ["H", "8e", 0.2638, 0.6185, 0.1489], ["S", "4d", 0.328, 0.8622, 0.25], ["O", "4d", 0.4252, 0.3472, 0.25], ["O", "8e", 0.2421, 0.5636, 0.6005]], "relaxed_in": "r²SCAN", "starting_structure": "a calculated one from the Materials Project"}, "values": {"has_imaginary_modes": false, "highest_frequency_cm-1": 3492, "optical_frequencies_at_gamma_cm-1": [55, 55, 74, 80, 84, 85, 93, 95, 96, 97, 103, 107, 108, 112, 114, 114, 125, 128, 133, 133, 136, 139, 147, 147, 148, 148, 150, 154, 154, 161, 165, 167, 171, 353, 355, 360, 367, 398, 399, 399, 403, 509, 520, 522, 540, 551, 555, 555, 557, 562, 566, 572, 573, 575, 577, 586, 587, 791, 793, 797, 810, 975, 978, 980, 982, 1042, 1051, 1051, 1069, 1141, 1142, 1144, 1157, 1190, 1190, 1195, 1208, 1231, 1249, 1255, 1273, 1582, 1582, 1585, 1599, 3396, 3396, 3407, 3407, 3476, 3477, 3478, 3479], "highest_longitudinal_frequency_at_gamma_cm-1": 3492, "frequencies_at_zone_boundary_cm-1": {"q = (0, 1/2, 0)": [36, 36, 40, 40, 81, 81, 82, 82, 87, 87, 93, 93, 93, 93, 101, 101, 119, 119, 125, 125, 132, 132, 134, 134, 143, 143, 148, 148, 154, 154, 156, 156, 157, 157, 173, 173, 357, 357, 360, 360, 398, 398, 401, 401, 515, 515, 529, 529, 555, 555, 562, 562, 562, 562, 573, 573, 582, 582, 586, 586, 792, 792, 816, 816, 978, 978, 980, 980, 1046, 1046, 1069, 1069, 1142, 1142, 1149, 1149, 1191, 1191, 1205, 1205, 1240, 1240, 1266, 1266, 1581, 1581, 1596, 1596, 3396, 3396, 3410, 3410, 3477, 3477, 3479, 3479], "q = (0, 0, 1/2)": [51, 51, 54, 54, 64, 64, 86, 86, 86, 86, 93, 93, 99, 99, 102, 102, 122, 122, 123, 123, 132, 132, 135, 135, 136, 136, 149, 149, 155, 155, 160, 160, 165, 165, 178, 178, 366, 366, 366, 366, 399, 399, 401, 401, 517, 517, 533, 533, 554, 554, 560, 560, 568, 568, 574, 574, 577, 577, 588, 588, 795, 795, 799, 799, 976, 976, 980, 980, 1046, 1046, 1057, 1057, 1143, 1143, 1158, 1158, 1192, 1192, 1198, 1198, 1254, 1254, 1281, 1281, 1584, 1584, 1589, 1589, 3399, 3399, 3400, 3400, 3481, 3481, 3487, 3487], "q = (1/2, 0, 0)": [55, 56, 62, 64, 64, 66, 71, 72, 75, 76, 92, 93, 95, 98, 100, 100, 105, 115, 116, 127, 131, 134, 134, 142, 146, 146, 146, 149, 151, 153, 156, 159, 162, 163, 171, 171, 351, 356, 360, 365, 395, 400, 403, 405, 508, 521, 525, 544, 551, 554, 556, 557, 562, 564, 568, 576, 578, 580, 586, 588, 789, 795, 807, 811, 977, 983, 984, 986, 1046, 1050, 1054, 1066, 1139, 1142, 1147, 1159, 1189, 1197, 1205, 1235, 1250, 1252, 1265, 1271, 1581, 1584, 1584, 1594, 3396, 3397, 3405, 3408, 3476, 3477, 3478, 3478], "q = (0, 1/2, 1/2)": [59, 59, 59, 59, 72, 72, 72, 72, 96, 96, 96, 96, 106, 106, 106, 106, 112, 112, 112, 112, 131, 131, 131, 131, 145, 145, 145, 145, 156, 156, 156, 156, 173, 173, 173, 173, 363, 363, 363, 363, 399, 399, 399, 399, 525, 525, 525, 525, 558, 558, 558, 558, 569, 569, 569, 569, 584, 584, 584, 584, 799, 799, 799, 799, 979, 979, 979, 979, 1053, 1053, 1053, 1053, 1149, 1149, 1149, 1149, 1195, 1195, 1195, 1195, 1263, 1263, 1263, 1263, 1586, 1586, 1586, 1586, 3400, 3400, 3400, 3400, 3483, 3483, 3483, 3483], "q = (1/2, 0, 1/2)": [59, 59, 60, 60, 72, 72, 75, 75, 83, 83, 98, 98, 103, 103, 108, 108, 111, 111, 119, 119, 131, 131, 132, 132, 144, 144, 147, 147, 151, 151, 153, 153, 164, 164, 172, 172, 360, 360, 365, 365, 397, 397, 404, 404, 521, 521, 535, 535, 555, 555, 558, 558, 561, 561, 571, 571, 579, 579, 588, 588, 790, 790, 810, 810, 981, 981, 983, 983, 1049, 1049, 1056, 1056, 1142, 1142, 1151, 1151, 1198, 1198, 1214, 1214, 1259, 1259, 1264, 1264, 1582, 1582, 1587, 1587, 3398, 3398, 3399, 3399, 3482, 3482, 3482, 3482], "q = (1/2, 1/2, 1/2)": [63, 63, 63, 63, 83, 83, 83, 83, 90, 90, 90, 90, 103, 103, 103, 103, 111, 111, 111, 111, 129, 129, 129, 129, 142, 142, 142, 142, 148, 148, 148, 148, 177, 177, 177, 177, 362, 362, 362, 362, 399, 399, 399, 399, 527, 527, 527, 527, 557, 557, 557, 557, 566, 566, 566, 566, 585, 585, 585, 585, 798, 798, 798, 798, 982, 982, 982, 982, 1053, 1053, 1053, 1053, 1146, 1146, 1146, 1146, 1206, 1206, 1206, 1206, 1260, 1260, 1260, 1260, 1585, 1585, 1585, 1585, 3399, 3399, 3399, 3399, 3482, 3482, 3482, 3482], "q = (1/2, 1/2, 0)": [64, 64, 64, 64, 70, 70, 75, 75, 79, 79, 92, 92, 93, 93, 100, 100, 110, 110, 120, 120, 131, 131, 132, 132, 139, 139, 145, 145, 153, 153, 155, 155, 170, 170, 179, 179, 356, 356, 360, 360, 398, 398, 401, 401, 514, 514, 533, 533, 554, 554, 560, 560, 563, 563, 572, 572, 582, 582, 585, 585, 794, 794, 805, 805, 979, 979, 986, 986, 1048, 1048, 1061, 1061, 1143, 1143, 1148, 1148, 1190, 1190, 1236, 1236, 1248, 1248, 1256, 1256, 1582, 1582, 1590, 1590, 3396, 3396, 3407, 3407, 3477, 3477, 3478, 3478]}, "dispersion_cm-1": {"(ζ, 0, 0)": {"ζ = 0": [0, 0, 0, 55, 55, 74, 80, 83, 85, 93, 95, 95, 97, 107, 108, 109, 112, 114, "…", 3407, 3476, 3477, 3478, 3478], "ζ = 1/4*": [24, 35, 58, 59, 73, 76, 77, 77, 80, 81, 84, 89, 95, 96, 98, "…", 3408, 3476, 3477, 3478, 3478], "ζ = 1/2": [55, 57, 62, 64, 64, 66, 71, 72, 75, 76, 92, 93, 95, 98, 100, "…", 3408, 3477, 3477, 3478, 3478]}, "(0, ζ, 0)": {"ζ = 0": [0, 0, 0, 55, 55, 74, 80, 84, 85, 93, 95, 95, 97, 103, 107, 108, 112, 114, "…", 3413, 3476, 3477, 3478, 3478], "ζ = 1/4*": [19, 22, 44, 51, 51, 76, 81, 84, 85, 92, 94, 95, 97, 102, 104, "…", 3412, 3476, 3477, 3478, 3479], "ζ = 1/2": [36, 36, 40, 40, 81, 81, 82, 82, 87, 87, 93, 93, 93, 93, 101, 101, 119, 119, 125, 125, 132, 132, 134, 134, 143, 143, 148, 148, 154, 154, "…", 1596, 1596, 3396, 3396, 3410, 3410, 3477, 3477, 3479, 3479]}, "(0, 0, ζ)": {"ζ = 0": [0, 0, 0, 55, 55, 74, 80, 83, 85, 93, 95, 97, 103, 107, 108, 108, 112, 114, "…", 3407, 3476, 3478, 3478, 3492], "ζ = 1/4*": [23, 27, 45, 58, 69, 75, 76, 78, 85, 88, 89, 94, 97, 101, 111, "…", 3405, 3479, 3480, 3481, 3491], "ζ = 1/2": [51, 51, 54, 54, 64, 64, 86, 86, 86, 86, 93, 93, 99, 99, 102, 102, 122, 122, 123, 123, 132, 132, 135, 135, 136, 136, 149, 149, 155, 155, "…", 1589, 1589, 3399, 3399, 3400, 3400, 3481, 3481, 3487, 3487]}}, "density_of_states": {"bin_width_cm-1": 200, "percent_of_modes": [38, 6, 18, 2, 6, 11, 6, 4, 0, 0, 0, 0, 0, 0, 0, 0, 2, 6]}, "mean_frequency_cm-1": 789, "mean_frequency_by_element_cm-1": {"K": 122, "N": 613, "H": 1732, "S": 660, "O": 485}, "debye_temperature_of_the_mean_frequency_K": 1514, "widest_gap_cm-1": 1797, "branch_groups": [{"branches": 36, "range_cm-1": [0, 195], "kinetic_energy_percent": {"O": 41, "K": 33, "N": 12, "S": 11}}, {"branches": 4, "range_cm-1": [351, 380], "kinetic_energy_percent": {"O": 44, "H": 42, "N": 11}}, {"branches": 4, "range_cm-1": [395, 405], "kinetic_energy_percent": {"O": 62, "N": 28}}, {"branches": 4, "range_cm-1": [508, 544], "kinetic_energy_percent": {"O": 54, "H": 33}}, {"branches": 12, "range_cm-1": [550, 590], "kinetic_energy_percent": {"O": 53, "N": 17, "S": 16, "H": 14}}, {"branches": 4, "range_cm-1": [789, 821], "kinetic_energy_percent": {"N": 51, "S": 29, "O": 12}}, {"branches": 4, "range_cm-1": [975, 990], "kinetic_energy_percent": {"H": 72, "O": 14, "N": 12}}, {"branches": 4, "range_cm-1": [1042, 1069], "kinetic_energy_percent": {"O": 73, "S": 20}}, {"branches": 4, "range_cm-1": [1139, 1159], "kinetic_energy_percent": {"H": 58, "O": 28}}, {"branches": 8, "range_cm-1": [1188, 1287], "kinetic_energy_percent": {"O": 42, "S": 41, "H": 15}}, {"branches": 4, "range_cm-1": [1581, 1599], "kinetic_energy_percent": {"H": 92}}, {"branches": 4, "range_cm-1": [3396, 3413], "kinetic_energy_percent": {"H": 96}}, {"branches": 4, "range_cm-1": [3476, 3492], "kinetic_energy_percent": {"H": 91}}], "zero_point_energy_meV_per_atom": 146.8, "vibrational_free_energy_meV_per_atom": {"50 K": 146, "100 K": 144, "200 K": 134, "298 K": 118, "600 K": 42, "1000 K": -103}, "vibrational_entropy_J_per_K_mol_atoms": {"50 K": 2.2, "100 K": 6.4, "200 K": 13.0, "298 K": 18.0, "600 K": 29.6, "1000 K": 40.0}, "isochoric_heat_capacity_J_per_K_mol_atoms": {"50 K": 4.2, "100 K": 7.7, "200 K": 11.4, "298 K": 14.1, "600 K": 18.9, "1000 K": 21.5}, "isochoric_specific_heat_at_298_K_J_per_g_K": 0.834, "mean_on_site_force_constant_N_per_m": {"K": 40, "N": 712, "H": 265, "S": 1236, "O": 370}, "rms_displacement_along_one_axis_at_298_K_Å": {"K": 0.148, "N": 0.146, "H": 0.207, "S": 0.121, "O": 0.159}, "rms_displacement_along_one_axis_at_0_K_Å": {"K": 0.064, "N": 0.072, "H": 0.144, "S": 0.051, "O": 0.074}, "rms_displacement_by_axis_at_298_K_Å": {"K": {"a": 0.149, "b": 0.149, "c": 0.145}, "N": {"a": 0.16, "b": 0.126, "c": 0.151}, "H": {"a": 0.229, "b": 0.178, "c": 0.211}, "S": {"a": 0.129, "b": 0.119, "c": 0.115}, "O": {"a": 0.169, "b": 0.157, "c": 0.151}}}, "ground_state": {"method": "r²SCAN", "program": "dft", "energy_above_hull_meV_per_atom": 69, "magnetic_order": "none"}, "notes_on_the_results": {"notes": ["The zone's boundary is listed only where a wave doubles the cell. The softest mode there has 35% of its kinetic energy on O, 30% on K and 23% on S, and moves the atoms mostly along a."]}, "run_times": {"this_property": ["r²SCAN single point (32 atoms, 32 k-points): 23 s on 4 vCPUs (AMD EPYC).", "r²SCAN single point, 118 runs: from 8 s (32 atoms, 32 k-points) to 29 s (64 atoms, 16 k-points) on 16 vCPUs, summing to 34 min.", "r²SCAN DFPT permittivity and Born charges with their ground state (32 atoms, 24 k-points, further k-points of its own for the field's response): 18 s on 16 vCPUs (AMD EPYC).", "phonopy, phonon spectrum and thermal properties from given force constants (32 atoms): 7 s on 4 vCPUs (AMD EPYC).", "phonopy, phonon density of states from given force constants (32 atoms): 3 s on 4 vCPUs (AMD EPYC).", "phonopy, phonon dispersion from given force constants (32 atoms): 2 s on 4 vCPUs (AMD EPYC).", "Together these used 9.2 vCPU-hours."]}}